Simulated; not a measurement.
{"formula": "NaMnRhSe3", "space_group": "Cmcm", "property": "relaxed structure and formation energy", "method": {"name": "r²SCAN", "program": "dft", "known_error": "On magnetic metals in our tests, it missed measured formation enthalpies by 0.08 eV per atom and volumes by 2% on average. Its competing phases and elements may have used any of our builds. Put on one zero, their energies agreed within 0.13 meV per atom in nine of ten, but about one magnetic run in fifty ended in another state."}, "notes": ["A learned potential took the relaxation's first steps, and DFT finished it. No distortion of lower symmetry was looked for, except any that an order of spins or orbitals brings, so the crystal may be unstable against one.", "The hull is built from a list of measured and predicted phases of these elements, in the same method. Most of those were relaxed by a learned potential and then loosely by DFT, which in a few left the potential's cell as it was.", "In our tests the cohesive energies of 22 transition metals missed by 0.4 eV per atom on average, and a compound carries its elements' errors in proportion.", "A label such as Se1 counts that element's sites, in the structure's order.", "Our list of phases has no other structure of this formula, so none was compared.", "r²SCAN can give a metal moments that are too large, or that the real one lacks, and can choose the wrong order."], "caution": "Some of these results are doubtful; see the notes after them.", "structure": {"cell": {"a": 3.829, "b": 13.432, "c": 9.687}, "sites": [["Na", "4c", 0, 0.245, 0.25], ["Mn", "4c", 0, 0.5309, 0.25], ["Rh", "4a", 0, 0, 0], ["Se", "4c", 0, 0.9198, 0.25], ["Se", "8f", 0, 0.3742, 0.5364]], "relaxed_in": "r²SCAN", "before_relaxation": {"source": "a calculated one from the Open Quantum Materials Database", "space_group": "Cmcm", "cell": {"a": 3.757, "b": 13.511, "c": 9.776}, "sites": [["Na", "4c", 0, 0.2444, 0.25], ["Mn", "4c", 0, 0.5348, 0.25], ["Rh", "4a", 0, 0, 0], ["Se", "4c", 0, 0.9211, 0.25], ["Se", "8f", 0, 0.3731, 0.5398]]}}, "values": {"formation_energy_eV_per_atom": -0.788, "energy_above_hull_meV_per_atom": 95, "cohesive_energy_eV_per_atom": 3.68, "band_gap_eV": 0.0, "states_at_fermi_level_per_eV_per_atom": 0.1, "unenhanced_sommerfeld_coefficient_mJ_per_K2_per_mol_of_atoms": 0.23, "density_g_per_cm3": 5.57, "volume_Å3_per_atom": 20.76, "magnetic_order": "antiferromagnetic", "kind_of_order_is_decided_in_this_method": true, "net_moment_μB_per_formula_unit": 0.0, "dimensions_of_bonding": 3, "is_polar": false, "nearest_neighbours_Å": {"Mn–Se": 2.43, "Rh–Se": 2.58, "Na–Se": 3.03}, "neighbours": {"Na": "8 Se (2 at 3.03, 4 at 3.24 and 2 at 3.27 Å)", "Mn": "4 Se at 2.43 Å and 4 Rh at 3.11 Å [MnSe₄ tetrahedron, angles 104 to 117°]", "Rh": "6 Se (4 at 2.58 and 2 at 2.65 Å) and 4 Mn at 3.11 Å [RhSe₆ octahedron, angles 82 to 98°]", "Se1": "2 Mn at 2.43 Å, 2 Rh at 2.65 Å and 2 Na at 3.03 Å", "Se2": "1 Mn at 2.43 Å, 2 Rh at 2.58 Å and 3 Na (2 at 3.24 and 1 at 3.27 Å)"}, "shortest_distances_of_other_pairs_Å": {"Na–Mn": 3.45, "Na–Na": 3.83, "Mn–Mn": 3.83, "Rh–Rh": 3.83}, "lowest_mixture_of_other_formulas": [{"formula": "NaRhSe2", "space_group": "P-3m1", "share_of_atoms": 0.667, "formation_energy_eV_per_atom": -0.854, "structure_is_from": "Alexandria"}, {"formula": "MnSe", "space_group": "F-43m", "share_of_atoms": 0.333, "formation_energy_eV_per_atom": -0.94, "structure_is_from": "the Materials Project"}], "energy_above_that_mixture_meV_per_atom": 95}, "notes_on_the_results": {"notes": ["The states at the Fermi level are averaged over about 0.1 eV. Its bands overlap so little that this average may be what gives it most of them, so they and the Sommerfeld coefficient are only rough.", "Through its 8 Se, Na shares faces with 2 Na, edges with 4 Na, 3 Mn and 6 Rh, and corners with 4 Mn and 4 Rh. Through its 4 Se, Mn shares edges with 3 Na and 4 Rh, and corners with 4 Na and 2 Mn (Mn–Se–Mn 104°). Through its 6 Se, Rh shares edges with 6 Na, 4 Mn and 2 Rh, and corners with 4 Na and 2 Rh (Rh–Se–Rh 132°).", "The formation energy is relative to bcc Na, antiferromagnetic δ-Mn (lower in r²SCAN than its usual form), fcc Rh and trigonal Se.", "The MnSe in the mixture lies 40 meV per atom below its usual form, which is in space group Fm-3m (COD 1541251).", "It has no gap, as the valence and conduction bands overlap, by at least 0.03 eV.", "Its bands, in r²SCAN, touch or overlap only slightly, and that functional can close a real gap."]}, "run_times": {"relaxation_and_ground_state": ["The learned potential PET-OMat, first guess at the structure, which DFT may not use (12 atoms): 12 s on 4 vCPUs (AMD EPYC).", "r²SCAN single point (12 atoms, 48 k-points, spin-polarised): 29 s on 4 vCPUs (Intel Xeon).", "r²SCAN single point, 12 runs (spin-polarised): from 11 s (12 atoms, 180 k-points, light settings) to 52 s (24 atoms, 96 k-points, light settings) on 16 vCPUs, summing to 5.7 min.", "r²SCAN relaxation, 3 runs (spin-polarised): from 13 s (12 atoms, 160 k-points, 7 steps) to 1.7 min (24 atoms, 90 k-points, 6 steps) on 16 vCPUs, summing to 3.0 min.", "r²SCAN single point with band energies, 3 runs (24 atoms, 180 k-points, spin-polarised): from 54 s (bands at 10 k-points) to 1.8 min (bands at 174 k-points) on 16 vCPUs (Intel Xeon), summing to 4.2 min.", "Together these used 3.5 vCPU-hours."]}}